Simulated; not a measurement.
{"material": "IrSi on BeTe(110)", "family": "semiconductors under one contact", "design": {"semiconductor": "BeTe", "face": "(110)", "contact": "IrSi"}, "name": "IrSi on BeTe(110)", "semiconductor": "BeTe", "semiconductor_face": "(110)", "contact": "IrSi", "contact_structure": "MnP type", "contact_space_group": "Pnma", "spin": "none, so any magnetic order is left out", "terminating_element": null, "segregated_element": null, "method": "Periodic cells of alternating semiconductor and contact, each with two interfaces and its own orientation of the contact, which takes the strain. The learned potential PET-MAD chose each cell's endings and arrangement. Our DFT code then relaxed all but the semiconductor's middle in r²SCAN (PAW, 480 eV). A barrier joins r²SCAN's Fermi level to the bulk's HSE06 band edges through the electrostatic potential in that middle, with spin–orbit coupling in the valence edge. It and the interface energy are means of the cell's two interfaces. The interface energy is against the bulk semiconductor and the strained contact, whose strain energy is the learned potential's, at the chemical potentials given, which are in the middle of any range that is left free, and against the pure element for any added atoms. That with no reservoir has each cell at the potentials that favour it least, of those that the two crystals allow. A relaxation has settled once its forces are under 0.12 eV/Å and the next step promises under 0.03 eV, or once they are under 0.35 eV/Å and two steps have gained under 0.03 eV.", "check_against_measurements": {"summary": "The calculated electron barriers were compared with 84 published values, for cleanly laid metals and a few silicides on 16 semiconductors, and their difference between two semiconductors under one contact was 0.42 eV off (root mean square), or 0.38 eV without two partly finished cases. Diamond, SiC, GaN and ZnO were then set aside, as their barriers had been 0.6 to 1.2 eV off in separate checks of changing the contact, and on the other eleven it was 0.30 eV off, against 0.58 eV for predicting none, with barriers that were 0.16 eV too low on average, and nearly 0.4 eV on ZnS, ZnTe and CdTe. The difference between two contacts on one III–V crystal was worse than predicting none, and so was that between two nitrides or other such compounds on Si or Ge. On Ge, counting a later comparison, six of the seven contacts that were calculated under 0.35 eV measure 0.49 to 0.60. The ordered alloys, InAs, GaSb, AlSb, AlP, BP, BAs, BeTe, CdSe, the polar faces of CdS, compound contacts on any of these but Si and Ge, hole barriers, interface energies and the effect of changing the face are unchecked.", "properties": {"electron barrier": {"bar": "missed, with an error in a change of 0.42 eV, against a bar of 0.40 and 1.50 for predicting no change, once two partly finished cases are counted", "least_change_taken_as_resolved": "0.45 eV"}}, "failed": {"a barrier's change between two contacts on one III–V crystal": "an error in a change of 0.22 eV, against a bar of 0.40 and 0.17 for predicting no change", "a barrier's change between two nitrides or other such compounds on Si or Ge": "an error in a change of 0.36 eV, against a bar of 0.40 and 0.26 for predicting no change"}}, "notes": ["every interface is clean and at 0 K; the search lets the outer 3 to 4 Å of each crystal mix, which for a reactive metal can take up most or all of the contact, as that may be only 11 Å thick", "the search is short and can miss the lowest arrangement, and the barriers have no image lowering or band bending", "the k-mesh is shifted to leave out the zone's centre, so states at a band's very edge aren't sampled; a negative barrier means that the Fermi level lies in the band, and its size is rough", "VASP supplied the band edges' small steps from the k-mesh to the true extrema, and the spin–orbit shift"], "caution": "Some of these results are doubtful; see the notes after them.", "electron_barrier_eV": 1.8, "hole_barrier_eV": 0.61, "hse06_band_gap_eV": 2.41, "interface_energy_J_per_m2": 1.55, "interface_energy_with_no_reservoir_J_per_m2": 1.92, "values_are": "means over the cells", "cells_without_a_result": 0, "barrier_standard_error_eV": 0.17, "barrier_standard_error_is": "from these cells' scatter", "chemical_potentials_against_the_elements_eV": {"Be": -0.47, "Te": -0.47, "Ir": -0.73, "Si": -0.73}, "cells": [{"contact_face": "(001)", "contact_strains_percent": [2.1, -1.6], "area_angstrom2": 90.6, "formula": "Be55Ir51Si45Te55", "electron_barrier_eV": 1.85, "hole_barrier_eV": 0.56, "interface_energy_J_per_m2": 1.5, "depth_of_the_deepest_atom_whose_bonding_differs_from_the_bulks_angstrom": 3.9, "k_mesh": [6, 2, 1], "largest_force_eV_per_angstrom": 0.115, "relaxation_settled": true, "thickest_mixed_layer_angstrom": 1.6, "contact_atoms": 96, "contact_atoms_over_3.6_angstrom_from_the_semiconductors": 58, "structure_from_the_learned_potential": {"lattice_angstrom": [[0.0, 5.66, 0.0], [-16.009, 0.0, 0.0], [-1.288, 2.738, 42.643]], "species": ["Si", "Si", "Si", "Si", "Si", "Si", "Si", "Si", "Si", "Si", "Ir", "Ir", "Ir", "Ir", "Ir", "Ir", "Ir", "Ir", "Ir", "Ir", "Si", "Si", "Be", "Si", "Be", "Si", "Si", "Be", "Ir", "Ir", "Te", "Te", "Te", "Te", "Be", "Te", "Te", "Te", "Be", "Be", "Be", "Be", "Te", "Te", "Te", "Be", "Te", "Be", "Te", "Be", "Be", "Be", "Be", "Be", "Be", "Te", "Te", "Te", "Te", "Te", "Te", "Te", "Te", "Be", "Be", "Be", "Be", "Te", "Te", "Te", "Te", "Be", "Be", "Be", "Be", "Te", "Te", "Te", "Te", "Be", "Be", "Be", "Be", "Te", "Te", "Te", "Te", "Be", "Be", "Be", "Be", "Te", "Te", "Te", "Te", "Be", "Be", "Be", "Be", "Te", "Te", "Te", "Te", "Be", "Be", "Be", "Be", "Te", "Te", "Te", "Te", "Be", "Be", "Be", "Be", "Te", "Te", "Te", "Te", "Be", "Be", "Be", "Be", "Be", "Be", "Be", "Te", "Te", "Te", "Te", "Te", "Te", "Te", "Be", "Be", "Be", "Ir", "Ir", "Ir", "Ir", "Ir", "Be", "Ir", "Ir", "Ir", "Ir", "Si", "Si", "Si", "Si", "Si", "Si", "Si", "Si", "Si", "Si", "Ir", "Ir", "Ir", "Ir", "Ir", "Ir", "Ir", "Ir", "Ir", "Ir", "Si", "Si", "Si", "Si", "Si", "Si", "Si", "Si", "Si", "Si", "Ir", "Ir", "Ir", "Ir", "Ir", "Ir", "Ir", "Ir", "Ir", "Ir", "Si", "Si", "Si", "Si", "Si", "Si", "Si", "Si", "Si", "Si", "Ir", "Ir", "Ir", "Ir", "Ir", "Ir", "Ir", "Ir", "Ir", "Ir"], "cartesian_positions_angstrom": [[-3.404, 3.475, -19.069], [-0.194, 3.493, -18.723], [-6.643, 3.469, -19.038], [-9.763, 3.467, -18.861], [-13.06, 3.482, -18.698], [-5.103, 1.392, -18.38], [-1.84, 1.349, -18.173], [-8.152, 1.355, -18.222], [-11.305, 1.483, -17.977], [-14.699, 1.305, -17.838], [-12.731, 5.402, -17.251], [-6.616, 5.269, -17.486], [-3.532, 5.304, -17.401], [-9.67, 5.235, -17.288], [-0.491, 5.285, -16.955], [-3.528, 2.436, -16.89], [-0.558, 2.489, -16.588], [-9.502, 2.409, -16.547], [-6.522, 2.474, -16.649], [-13.256, 2.631, -16.39], [-14.568, 4.544, -15.992], [-11.222, 3.875, -15.957], [-5.072, 0.812, -16.066], [-5.044, 4.127, -15.878], [-11.218, 0.669, -15.643], [-8.061, 4.317, -15.736], [-2.202, 4.224, -15.664], [-0.017, 0.75, -14.997], [-12.741, 4.871, -14.552], [-3.821, 5.456, -14.495], [-13.945, 1.493, -14.031], [-1.962, 1.724, -14.042], [-9.736, 1.49, -13.947], [-6.114, 1.416, -13.936], [-7.973, 5.499, -13.845], [-15.981, 4.333, -12.117], [-12.044, 4.204, -12.05], [-3.964, 4.307, -12.075], [-10.016, 2.868, -11.96], [-14.059, 2.866, -11.898], [-5.95, 2.895, -11.954], [-1.916, 2.969, -11.922], [-7.984, 4.222, -11.838], [-14.031, 1.386, -9.986], [-1.979, 1.425, -10.027], [-12.036, 5.662, -10.051], [-10.022, 1.404, -9.998], [-16.012, 5.61, -10.053], [-5.979, 1.432, -9.992], [-3.98, 5.696, -10.04], [-7.993, 5.694, -9.925], [-14.018, 2.825, -8.003], [-1.991, 2.822, -8.011], [-10.019, 2.83, -7.999], [-5.985, 2.846, -7.99], [-12.013, 4.246, -8.027], [-3.987, 4.258, -8.03], [-16.012, 4.242, -8.007], [-8.002, 4.241, -7.97], [-14.008, 1.415, -6.004], [-10.006, 1.415, -6.004], [-6.004, 1.415, -6.004], [-2.001, 1.415, -6.004], [-12.007, 0.0, -6.004], [-8.005, 0.0, -6.004], [-4.002, 0.0, -6.004], [0.0, 0.0, -6.004], [-12.007, 4.245, -4.002], [-8.005, 4.245, -4.002], [-4.002, 4.245, -4.002], [0.0, 4.245, -4.002], [-10.006, 2.83, -4.002], [-6.004, 2.83, -4.002], [-2.001, 2.83, -4.002], [-14.008, 2.83, -4.002], [-10.006, 1.415, -2.001], [-6.004, 1.415, -2.001], [-2.001, 1.415, -2.001], [-14.008, 1.415, -2.001], [-8.005, 0.0, -2.001], [-4.002, 0.0, -2.001], [0.0, 0.0, -2.001], [-12.007, 0.0, -2.001], [-8.005, 4.245, 0.0], [-4.002, 4.245, 0.0], [0.0, 4.245, 0.0], [-12.007, 4.245, 0.0], [-6.004, 2.83, 0.0], [-2.001, 2.83, 0.0], [-14.008, 2.83, 0.0], [-10.006, 2.83, 0.0], [-6.004, 1.415, 2.001], [-2.001, 1.415, 2.001], [-14.008, 1.415, 2.001], [-10.006, 1.415, 2.001], [-4.002, 0.0, 2.001], [0.0, 0.0, 2.001], [-12.007, 0.0, 2.001], [-8.005, 0.0, 2.001], [-4.002, 4.245, 4.002], [0.0, 4.245, 4.002], [-12.007, 4.245, 4.002], [-8.005, 4.245, 4.002], [-2.001, 2.83, 4.002], [-14.008, 2.83, 4.002], [-10.006, 2.83, 4.002], [-6.004, 2.83, 4.002], [-2.001, 1.415, 6.004], [-14.008, 1.415, 6.004], [-10.006, 1.415, 6.004], [-6.004, 1.415, 6.004], [0.0, 0.0, 6.004], [-12.007, 0.0, 6.004], [-8.005, 0.0, 6.004], [-4.002, 0.0, 6.004], [-0.009, 4.205, 7.885], [-11.999, 4.211, 7.939], [-4.01, 4.244, 7.983], [-8.005, 4.351, 8.137], [-6.099, 2.924, 7.997], [-9.895, 2.884, 8.014], [-14.007, 2.841, 7.978], [-2.025, 2.835, 7.996], [-12.135, 5.762, 9.739], [-0.02, 5.731, 9.694], [-3.87, 5.713, 9.875], [-14.095, 1.447, 9.997], [-10.251, 1.538, 10.142], [-1.929, 1.457, 10.036], [-5.669, 1.619, 10.283], [-12.462, 4.447, 11.85], [-16.023, 4.186, 11.678], [-3.642, 4.514, 12.026], [-6.583, 0.739, 12.234], [-9.23, 0.814, 12.162], [-9.288, 4.09, 12.365], [-10.846, 2.471, 12.804], [-1.879, 2.479, 12.649], [-14.078, 2.43, 12.637], [-4.857, 2.33, 13.016], [-7.854, 2.492, 13.191], [-5.963, 4.228, 13.521], [-7.886, 5.291, 13.643], [-14.439, 5.264, 13.423], [-1.569, 5.29, 13.479], [-10.805, 5.307, 13.589], [-15.963, 1.429, 13.895], [-12.653, 1.237, 14.117], [-3.125, 1.277, 14.31], [-6.248, 1.256, 14.536], [-9.476, 1.416, 14.522], [-14.283, 3.378, 14.85], [-1.504, 3.391, 14.886], [-11.143, 3.424, 15.051], [-4.615, 3.25, 15.3], [-7.92, 3.517, 15.422], [-15.911, 5.217, 15.934], [-6.057, 5.07, 15.982], [-3.0, 5.153, 15.988], [-12.814, 5.2, 15.906], [-9.649, 5.247, 16.155], [-6.297, 2.254, 16.754], [-9.688, 2.419, 16.635], [-12.822, 2.362, 16.441], [-15.862, 2.369, 16.299], [-2.821, 2.323, 16.555], [-4.549, 0.528, 17.49], [-7.882, 0.46, 17.431], [-11.284, 0.573, 17.496], [-14.362, 0.613, 17.406], [-1.391, 0.56, 17.456], [-6.187, 4.085, 18.348], [-9.638, 4.206, 18.373], [-12.829, 4.132, 18.143], [-15.866, 4.104, 18.08], [-2.952, 4.118, 18.213], [-4.42, 2.309, 19.11], [-8.053, 2.269, 19.122], [-11.341, 2.362, 19.109], [-14.38, 2.354, 19.129], [-1.32, 2.338, 19.145], [-4.493, 5.151, 19.728], [-7.872, 5.106, 19.642], [-11.388, 5.183, 19.763], [-14.383, 5.184, 19.712], [-1.344, 5.163, 19.694], [-6.249, 1.37, 20.385], [-9.65, 1.276, 20.519], [-12.814, 1.306, 20.69], [-15.864, 1.268, 20.73], [-2.934, 1.278, 20.636], [-4.554, 3.354, 21.357], [-7.957, 3.314, 21.305], [-11.23, 3.373, 21.36], [-14.357, 3.44, 21.422], [-1.379, 3.384, 21.39], [-6.324, 5.237, 22.174], [-9.583, 5.165, 22.215], [-12.794, 5.222, 22.487], [-15.905, 5.179, 22.438], [-2.913, 5.147, 22.296], [-6.256, 2.384, 22.62], [-9.609, 2.342, 22.722], [-12.799, 2.395, 22.832], [-15.892, 2.357, 22.992], [-2.93, 2.308, 22.864]]}, "structure_relaxed_in_r2scan": {"lattice_angstrom": [[0.0, 5.66, 0.0], [-16.009, 0.0, 0.0], [-1.308, 2.729, 42.598]], "species": ["Si", "Si", "Si", "Si", "Si", "Si", "Si", "Si", "Si", "Si", "Ir", "Ir", "Ir", "Ir", "Ir", "Ir", "Ir", "Ir", "Ir", "Ir", "Si", "Si", "Be", "Si", "Be", "Si", "Si", "Be", "Ir", "Ir", "Te", "Te", "Te", "Te", "Be", "Te", "Te", "Te", "Be", "Be", "Be", "Be", "Te", "Te", "Te", "Be", "Te", "Be", "Te", "Be", "Be", "Be", "Be", "Be", "Be", "Te", "Te", "Te", "Te", "Te", "Te", "Te", "Te", "Be", "Be", "Be", "Be", "Te", "Te", "Te", "Te", "Be", "Be", "Be", "Be", "Te", "Te", "Te", "Te", "Be", "Be", "Be", "Be", "Te", "Te", "Te", "Te", "Be", "Be", "Be", "Be", "Te", "Te", "Te", "Te", "Be", "Be", "Be", "Be", "Te", "Te", "Te", "Te", "Be", "Be", "Be", "Be", "Te", "Te", "Te", "Te", "Be", "Be", "Be", "Be", "Te", "Te", "Te", "Te", "Be", "Be", "Be", "Be", "Be", "Be", "Be", "Te", "Te", "Te", "Te", "Te", "Te", "Te", "Be", "Be", "Be", "Ir", "Ir", "Ir", "Ir", "Ir", "Be", "Ir", "Ir", "Ir", "Ir", "Si", "Si", "Si", "Si", "Si", "Si", "Si", "Si", "Si", "Si", "Ir", "Ir", "Ir", "Ir", "Ir", "Ir", "Ir", "Ir", "Ir", "Ir", "Si", "Si", "Si", "Si", "Si", "Si", "Si", "Si", "Si", "Si", "Ir", "Ir", "Ir", "Ir", "Ir", "Ir", "Ir", "Ir", "Ir", "Ir", "Si", "Si", "Si", "Si", "Si", "Si", "Si", "Si", "Si", "Si", "Ir", "Ir", "Ir", "Ir", "Ir", "Ir", "Ir", "Ir", "Ir", "Ir"], "cartesian_positions_angstrom": [[-3.349, 3.438, -19.025], [-0.128, 3.479, -18.692], [-6.676, 3.449, -19.113], [-9.795, 3.451, -18.826], [-13.022, 3.474, -18.659], [-5.066, 1.394, -18.324], [-1.818, 1.312, -18.124], [-8.132, 1.339, -18.232], [-11.279, 1.434, -17.997], [-14.645, 1.287, -17.801], [-12.706, 5.404, -17.221], [-6.645, 5.214, -17.478], [-3.494, 5.241, -17.382], [-9.609, 5.191, -17.246], [-0.449, 5.248, -16.896], [-3.478, 2.384, -16.792], [-0.491, 2.438, -16.582], [-9.517, 2.352, -16.542], [-6.55, 2.413, -16.618], [-13.32, 2.688, -16.346], [-14.499, 4.626, -15.879], [-11.2, 3.856, -15.924], [-5.1, 0.735, -16.1], [-5.078, 4.094, -15.89], [-11.109, 0.643, -15.758], [-8.04, 4.27, -15.674], [-2.179, 4.228, -15.622], [-0.102, 0.701, -14.934], [-12.608, 5.032, -14.499], [-3.847, 5.452, -14.524], [-14.034, 1.517, -14.01], [-2.021, 1.793, -14.071], [-9.818, 1.405, -13.899], [-6.14, 1.397, -13.958], [-7.99, 5.486, -13.829], [-16.002, 4.348, -12.082], [-12.079, 4.184, -12.02], [-3.99, 4.321, -12.074], [-10.036, 2.852, -11.949], [-14.102, 2.87, -11.892], [-5.962, 2.889, -11.977], [-1.951, 2.996, -11.921], [-8.007, 4.21, -11.836], [-14.042, 1.397, -9.981], [-1.998, 1.434, -10.035], [-12.046, 5.664, -10.036], [-10.033, 1.401, -9.99], [-16.025, 5.637, -10.03], [-5.99, 1.434, -10.003], [-3.994, 5.696, -10.041], [-8.0, 5.687, -9.928], [-14.023, 2.834, -7.998], [-2.002, 2.829, -8.012], [-10.022, 2.834, -7.998], [-5.99, 2.847, -7.997], [-12.019, 4.247, -8.02], [-3.996, 4.261, -8.029], [-16.022, 4.247, -8.005], [-8.007, 4.243, -7.971], [-14.008, 1.415, -6.004], [-10.006, 1.415, -6.004], [-6.004, 1.415, -6.004], [-2.001, 1.415, -6.004], [-12.007, 0.0, -6.004], [-8.005, 0.0, -6.004], [-4.002, 0.0, -6.004], [0.0, 0.0, -6.004], [-12.007, 4.245, -4.002], [-8.005, 4.245, -4.002], [-4.002, 4.245, -4.002], [0.0, 4.245, -4.002], [-10.006, 2.83, -4.002], [-6.004, 2.83, -4.002], [-2.001, 2.83, -4.002], [-14.008, 2.83, -4.002], [-10.006, 1.415, -2.001], [-6.004, 1.415, -2.001], [-2.001, 1.415, -2.001], [-14.008, 1.415, -2.001], [-8.005, 0.0, -2.001], [-4.002, 0.0, -2.001], [0.0, 0.0, -2.001], [-12.007, 0.0, -2.001], [-8.005, 4.245, 0.0], [-4.002, 4.245, 0.0], [0.0, 4.245, 0.0], [-12.007, 4.245, 0.0], [-6.004, 2.83, 0.0], [-2.001, 2.83, 0.0], [-14.008, 2.83, 0.0], [-10.006, 2.83, 0.0], [-6.004, 1.415, 2.001], [-2.001, 1.415, 2.001], [-14.008, 1.415, 2.001], [-10.006, 1.415, 2.001], [-4.002, 0.0, 2.001], [0.0, 0.0, 2.001], [-12.007, 0.0, 2.001], [-8.005, 0.0, 2.001], [-4.002, 4.245, 4.002], [0.0, 4.245, 4.002], [-12.007, 4.245, 4.002], [-8.005, 4.245, 4.002], [-2.001, 2.83, 4.002], [-14.008, 2.83, 4.002], [-10.006, 2.83, 4.002], [-6.004, 2.83, 4.002], [-2.001, 1.415, 6.004], [-14.008, 1.415, 6.004], [-10.006, 1.415, 6.004], [-6.004, 1.415, 6.004], [0.0, 0.0, 6.004], [-12.007, 0.0, 6.004], [-8.005, 0.0, 6.004], [-4.002, 0.0, 6.004], [-0.006, 4.22, 7.885], [-11.994, 4.233, 7.949], [-4.005, 4.264, 7.985], [-8.0, 4.349, 8.109], [-6.082, 2.946, 7.96], [-9.903, 2.889, 8.012], [-14.004, 2.85, 7.977], [-2.011, 2.84, 7.997], [-12.129, 5.768, 9.782], [-0.008, 5.711, 9.725], [-3.899, 5.759, 9.876], [-14.095, 1.449, 9.979], [-10.207, 1.504, 10.147], [-1.924, 1.446, 10.024], [-5.718, 1.634, 10.3], [-12.451, 4.433, 11.834], [-16.049, 4.2, 11.69], [-3.677, 4.465, 11.974], [-6.571, 0.679, 12.239], [-9.228, 0.734, 12.182], [-9.292, 4.091, 12.373], [-10.79, 2.445, 12.816], [-1.917, 2.455, 12.688], [-14.078, 2.397, 12.651], [-4.878, 2.32, 13.076], [-7.833, 2.468, 13.167], [-5.903, 4.279, 13.588], [-7.871, 5.26, 13.652], [-14.419, 5.241, 13.396], [-1.671, 5.254, 13.458], [-10.805, 5.28, 13.604], [-15.982, 1.392, 13.881], [-12.647, 1.223, 14.131], [-3.137, 1.267, 14.361], [-6.256, 1.208, 14.564], [-9.452, 1.355, 14.524], [-14.29, 3.35, 14.837], [-1.51, 3.378, 14.912], [-11.118, 3.419, 15.081], [-4.64, 3.195, 15.382], [-7.927, 3.478, 15.392], [-15.974, 5.182, 15.901], [-6.037, 5.05, 16.026], [-2.966, 5.138, 16.015], [-12.905, 5.164, 15.875], [-9.558, 5.197, 16.155], [-6.389, 2.241, 16.757], [-9.674, 2.351, 16.646], [-12.821, 2.328, 16.43], [-15.842, 2.347, 16.327], [-2.793, 2.309, 16.596], [-4.548, 0.497, 17.523], [-7.856, 0.397, 17.499], [-11.278, 0.501, 17.432], [-14.391, 0.58, 17.386], [-1.383, 0.539, 17.489], [-6.214, 4.065, 18.392], [-9.628, 4.15, 18.339], [-12.824, 4.115, 18.097], [-15.876, 4.088, 18.067], [-2.955, 4.114, 18.253], [-4.433, 2.291, 19.105], [-8.001, 2.213, 19.156], [-11.376, 2.324, 19.06], [-14.4, 2.324, 19.109], [-1.32, 2.314, 19.15], [-4.507, 5.118, 19.762], [-7.911, 5.047, 19.703], [-11.388, 5.154, 19.721], [-14.368, 5.152, 19.677], [-1.316, 5.136, 19.715], [-6.234, 1.305, 20.452], [-9.678, 1.256, 20.484], [-12.824, 1.277, 20.651], [-15.858, 1.255, 20.727], [-2.936, 1.252, 20.642], [-4.558, 3.32, 21.383], [-7.98, 3.247, 21.343], [-11.251, 3.328, 21.279], [-14.338, 3.413, 21.377], [-1.356, 3.344, 21.402], [-6.283, 5.195, 22.185], [-9.738, 5.107, 22.172], [-12.807, 5.177, 22.425], [-15.829, 5.163, 22.409], [-2.855, 5.122, 22.303], [-6.252, 2.346, 22.657], [-9.706, 2.283, 22.714], [-12.792, 2.344, 22.814], [-15.798, 2.338, 22.996], [-2.9, 2.284, 22.869]]}}, {"contact_face": "(010)", "contact_strains_percent": [2.1, -4.2], "area_angstrom2": 68.0, "formula": "Be40Ir33Si32Te42", "electron_barrier_eV": 1.54, "hole_barrier_eV": 0.87, "interface_energy_J_per_m2": 1.55, "rough_electron_barriers_at_the_semiconductors_upper_and_lower_faces_from_the_field_in_its_middle_eV": [1.25, 1.82], "k_mesh": [6, 2, 1], "largest_force_eV_per_angstrom": 0.037, "relaxation_settled": true, "thickest_mixed_layer_angstrom": 0.0, "contact_atoms": 65, "contact_atoms_over_3.6_angstrom_from_the_semiconductors": 44, "structure_from_the_learned_potential": {"lattice_angstrom": [[0.0, 5.66, 0.0], [-12.007, 0.0, 0.0], [-2.832, -1.697, 41.988]], "species": ["Si", "Ir", "Si", "Si", "Ir", "Ir", "Ir", "Si", "Si", "Si", "Si", "Ir", "Ir", "Si", "Ir", "Ir", "Be", "Te", "Be", "Te", "Te", "Te", "Be", "Te", "Be", "Be", "Te", "Te", "Te", "Be", "Be", "Te", "Be", "Be", "Be", "Be", "Te", "Te", "Te", "Te", "Te", "Te", "Be", "Be", "Be", "Te", "Te", "Te", "Be", "Be", "Be", "Te", "Te", "Te", "Be", "Be", "Be", "Te", "Te", "Te", "Be", "Be", "Be", "Te", "Te", "Te", "Be", "Be", "Be", "Te", "Te", "Te", "Be", "Be", "Be", "Te", "Te", "Te", "Be", "Be", "Be", "Te", "Te", "Te", "Be", "Be", "Be", "Be", "Te", "Be", "Be", "Te", "Te", "Te", "Te", "Te", "Be", "Be", "Ir", "Ir", "Ir", "Si", "Si", "Si", "Si", "Ir", "Ir", "Ir", "Si", "Si", "Ir", "Ir", "Si", "Ir", "Si", "Si", "Si", "Si", "Si", "Ir", "Ir", "Ir", "Ir", "Ir", "Ir", "Si", "Si", "Ir", "Ir", "Si", "Si", "Si", "Si", "Si", "Si", "Ir", "Ir", "Ir", "Ir", "Ir", "Ir", "Si", "Si", "Ir", "Ir", "Si", "Si"], "cartesian_positions_angstrom": [[-10.406, 2.573, -17.742], [-5.915, 0.829, -17.733], [-8.138, 5.421, -17.703], [-4.3, 2.6, -17.706], [-6.533, 3.641, -17.653], [-0.083, 0.861, -17.663], [-0.559, 3.716, -17.622], [-2.326, 5.55, -17.654], [-5.082, 4.716, -16.264], [-1.5, 1.941, -16.179], [-11.099, 4.638, -16.121], [-2.986, 3.83, -16.12], [-8.908, 3.618, -16.14], [-7.327, 1.817, -16.075], [-9.539, 0.753, -16.032], [-3.679, 0.962, -15.79], [-8.51, 5.174, -14.427], [-10.527, 2.48, -14.304], [-3.441, 4.908, -14.19], [-5.844, 1.326, -14.055], [-1.762, 1.086, -13.776], [-8.004, 4.33, -12.14], [-6.014, 2.837, -12.091], [-3.977, 4.158, -11.983], [-10.02, 2.994, -11.918], [-1.931, 2.814, -11.908], [-0.023, 4.31, -11.892], [-6.008, 1.435, -10.055], [-9.994, 1.413, -10.047], [-7.994, 5.685, -10.061], [-4.0, 5.673, -10.015], [-1.996, 1.391, -9.937], [0.002, 5.651, -9.923], [-9.988, 2.819, -8.022], [-6.009, 2.827, -8.017], [-2.007, 2.846, -7.98], [-7.997, 4.256, -8.042], [-4.015, 4.25, -8.01], [-11.992, 4.227, -7.959], [-2.001, 1.415, -6.004], [-10.006, 1.415, -6.004], [-6.004, 1.415, -6.004], [0.0, 0.0, -6.004], [-8.005, 0.0, -6.004], [-4.002, 0.0, -6.004], [0.0, 4.245, -4.002], [-8.005, 4.245, -4.002], [-4.002, 4.245, -4.002], [-10.006, 2.83, -4.002], [-6.004, 2.83, -4.002], [-2.001, 2.83, -4.002], [-10.006, 1.415, -2.001], [-6.004, 1.415, -2.001], [-2.001, 1.415, -2.001], [-8.005, 0.0, -2.001], [-4.002, 0.0, -2.001], [0.0, 0.0, -2.001], [-8.005, 4.245, 0.0], [-4.002, 4.245, 0.0], [0.0, 4.245, 0.0], [-6.004, 2.83, 0.0], [-2.001, 2.83, 0.0], [-10.006, 2.83, 0.0], [-6.004, 1.415, 2.001], [-2.001, 1.415, 2.001], [-10.006, 1.415, 2.001], [-4.002, 0.0, 2.001], [0.0, 0.0, 2.001], [-8.005, 0.0, 2.001], [-4.002, 4.245, 4.002], [0.0, 4.245, 4.002], [-8.005, 4.245, 4.002], [-2.001, 2.83, 4.002], [-10.006, 2.83, 4.002], [-6.004, 2.83, 4.002], [-2.001, 1.415, 6.004], [-10.006, 1.415, 6.004], [-6.004, 1.415, 6.004], [0.0, 0.0, 6.004], [-8.005, 0.0, 6.004], [-4.002, 0.0, 6.004], [-8.034, 4.201, 7.968], [-3.989, 4.249, 8.012], [-11.991, 4.242, 8.028], [-6.019, 2.897, 7.94], [-1.974, 2.869, 7.952], [-10.012, 2.762, 8.056], [-3.981, 0.192, 9.813], [-6.084, 1.434, 9.892], [-7.953, 5.513, 9.977], [-0.079, 5.659, 10.016], [-1.989, 1.556, 9.98], [-9.995, 1.246, 10.086], [-7.834, 3.962, 11.969], [-0.405, 4.442, 12.154], [-4.43, 5.568, 12.218], [-9.356, 2.166, 12.226], [-2.138, 2.716, 12.23], [-5.925, 2.078, 12.506], [-3.277, 1.838, 13.879], [-2.701, 4.642, 13.999], [-7.349, 0.961, 13.993], [-4.962, 3.637, 14.047], [-1.237, 0.834, 14.275], [-10.95, 3.745, 14.28], [-8.762, 4.712, 14.347], [-9.498, 1.87, 14.373], [-5.768, 1.836, 15.527], [-2.143, 2.909, 15.735], [-4.069, 5.674, 15.723], [-11.908, 1.89, 15.792], [-6.243, 4.697, 15.699], [-7.933, 2.937, 15.773], [-0.454, 4.688, 15.875], [-10.278, 5.775, 15.828], [-10.956, 3.69, 17.49], [-5.058, 3.712, 17.476], [-1.23, 0.897, 17.514], [-7.055, 0.92, 17.392], [-9.347, 1.91, 17.446], [-3.438, 1.91, 17.47], [-8.738, 4.756, 17.332], [-2.853, 4.748, 17.548], [-11.835, 1.865, 19.133], [-5.829, 1.885, 19.209], [-8.024, 2.937, 19.146], [-2.038, 2.905, 19.159], [-0.346, 4.693, 19.081], [-6.394, 4.724, 19.192], [-10.126, 5.739, 19.104], [-4.185, 5.757, 19.215], [-11.107, 3.763, 20.878], [-4.997, 3.715, 20.85], [-1.117, 0.909, 20.887], [-7.202, 0.9, 20.874], [-9.4, 1.963, 20.809], [-3.356, 1.938, 20.884], [-8.872, 4.789, 20.876], [-2.777, 4.767, 20.873], [-11.817, 1.888, 22.644], [-5.823, 1.886, 22.552], [-8.057, 2.9, 22.526], [-2.049, 2.932, 22.587], [-0.398, 4.712, 22.684], [-6.385, 4.703, 22.482], [-10.188, 5.762, 22.557], [-4.176, 5.756, 22.531]]}, "structure_relaxed_in_r2scan": {"lattice_angstrom": [[0.0, 5.66, 0.0], [-12.007, 0.0, 0.0], [-2.815, -1.749, 41.763]], "species": ["Si", "Ir", "Si", "Si", "Ir", "Ir", "Ir", "Si", "Si", "Si", "Si", "Ir", "Ir", "Si", "Ir", "Ir", "Be", "Te", "Be", "Te", "Te", "Te", "Be", "Te", "Be", "Be", "Te", "Te", "Te", "Be", "Be", "Te", "Be", "Be", "Be", "Be", "Te", "Te", "Te", "Te", "Te", "Te", "Be", "Be", "Be", "Te", "Te", "Te", "Be", "Be", "Be", "Te", "Te", "Te", "Be", "Be", "Be", "Te", "Te", "Te", "Be", "Be", "Be", "Te", "Te", "Te", "Be", "Be", "Be", "Te", "Te", "Te", "Be", "Be", "Be", "Te", "Te", "Te", "Be", "Be", "Be", "Te", "Te", "Te", "Be", "Be", "Be", "Be", "Te", "Be", "Be", "Te", "Te", "Te", "Te", "Te", "Be", "Be", "Ir", "Ir", "Ir", "Si", "Si", "Si", "Si", "Ir", "Ir", "Ir", "Si", "Si", "Ir", "Ir", "Si", "Ir", "Si", "Si", "Si", "Si", "Si", "Ir", "Ir", "Ir", "Ir", "Ir", "Ir", "Si", "Si", "Ir", "Ir", "Si", "Si", "Si", "Si", "Si", "Si", "Ir", "Ir", "Ir", "Ir", "Ir", "Ir", "Si", "Si", "Ir", "Ir", "Si", "Si"], "cartesian_positions_angstrom": [[-10.402, 2.623, -17.705], [-5.907, 0.806, -17.73], [-8.112, 5.448, -17.704], [-4.306, 2.59, -17.653], [-6.531, 3.624, -17.714], [-0.031, 0.875, -17.566], [-0.545, 3.72, -17.544], [-2.262, 5.567, -17.558], [-5.1, 4.729, -16.262], [-1.51, 1.969, -16.142], [-11.048, 4.71, -16.115], [-3.02, 3.84, -16.101], [-8.867, 3.694, -16.125], [-7.286, 1.869, -16.106], [-9.495, 0.834, -16.056], [-3.69, 1.0, -15.756], [-8.329, 5.347, -14.424], [-10.439, 2.479, -14.263], [-3.552, 4.904, -14.218], [-5.936, 1.311, -14.033], [-1.787, 1.11, -13.77], [-8.025, 4.338, -12.106], [-6.05, 2.846, -12.044], [-3.998, 4.154, -11.992], [-10.01, 2.989, -11.882], [-1.951, 2.814, -11.918], [-0.022, 4.295, -11.898], [-6.014, 1.436, -10.032], [-10.002, 1.409, -10.027], [-7.998, 5.688, -10.04], [-4.008, 5.673, -10.02], [-2.005, 1.395, -9.944], [-0.008, 5.649, -9.936], [-9.996, 2.824, -8.019], [-6.01, 2.837, -8.011], [-2.011, 2.845, -7.987], [-8.003, 4.255, -8.03], [-4.016, 4.254, -8.011], [-12.001, 4.233, -7.962], [-2.001, 1.415, -6.004], [-10.006, 1.415, -6.004], [-6.004, 1.415, -6.004], [0.0, 0.0, -6.004], [-8.005, 0.0, -6.004], [-4.002, 0.0, -6.004], [0.0, 4.245, -4.002], [-8.005, 4.245, -4.002], [-4.002, 4.245, -4.002], [-10.006, 2.83, -4.002], [-6.004, 2.83, -4.002], [-2.001, 2.83, -4.002], [-10.006, 1.415, -2.001], [-6.004, 1.415, -2.001], [-2.001, 1.415, -2.001], [-8.005, 0.0, -2.001], [-4.002, 0.0, -2.001], [0.0, 0.0, -2.001], [-8.005, 4.245, 0.0], [-4.002, 4.245, 0.0], [0.0, 4.245, 0.0], [-6.004, 2.83, 0.0], [-2.001, 2.83, 0.0], [-10.006, 2.83, 0.0], [-6.004, 1.415, 2.001], [-2.001, 1.415, 2.001], [-10.006, 1.415, 2.001], [-4.002, 0.0, 2.001], [0.0, 0.0, 2.001], [-8.005, 0.0, 2.001], [-4.002, 4.245, 4.002], [0.0, 4.245, 4.002], [-8.005, 4.245, 4.002], [-2.001, 2.83, 4.002], [-10.006, 2.83, 4.002], [-6.004, 2.83, 4.002], [-2.001, 1.415, 6.004], [-10.006, 1.415, 6.004], [-6.004, 1.415, 6.004], [0.0, 0.0, 6.004], [-8.005, 0.0, 6.004], [-4.002, 0.0, 6.004], [-8.039, 4.215, 7.97], [-3.993, 4.253, 8.007], [-11.996, 4.237, 8.02], [-6.025, 2.903, 7.943], [-1.981, 2.864, 7.966], [-10.01, 2.763, 8.063], [-4.005, 0.199, 9.823], [-6.09, 1.442, 9.879], [-7.966, 5.516, 10.002], [-0.088, 5.646, 10.012], [-2.007, 1.536, 9.985], [-10.014, 1.239, 10.074], [-7.861, 3.939, 11.972], [-0.407, 4.42, 12.145], [-4.435, 5.536, 12.212], [-9.338, 2.115, 12.22], [-2.095, 2.676, 12.252], [-5.924, 2.035, 12.514], [-3.27, 1.833, 13.902], [-2.716, 4.647, 14.024], [-7.353, 0.932, 14.025], [-4.956, 3.633, 14.09], [-1.213, 0.858, 14.305], [-10.94, 3.74, 14.257], [-8.753, 4.688, 14.361], [-9.507, 1.846, 14.36], [-5.754, 1.868, 15.517], [-2.102, 2.92, 15.695], [-4.1, 5.691, 15.728], [-11.886, 1.933, 15.856], [-6.277, 4.722, 15.718], [-7.923, 2.919, 15.75], [-0.429, 4.729, 15.834], [-10.283, 5.771, 15.819], [-10.956, 3.73, 17.47], [-4.988, 3.673, 17.373], [-1.241, 0.849, 17.505], [-7.111, 0.902, 17.342], [-9.354, 1.887, 17.379], [-3.411, 1.872, 17.398], [-8.743, 4.71, 17.326], [-2.807, 4.701, 17.488], [-11.771, 1.898, 19.009], [-5.811, 1.865, 19.086], [-8.006, 2.884, 19.071], [-2.004, 2.899, 19.085], [-0.345, 4.716, 19.116], [-6.37, 4.703, 18.998], [-10.129, 5.739, 19.06], [-4.19, 5.729, 19.122], [-10.999, 3.711, 20.778], [-4.986, 3.724, 20.704], [-1.138, 0.919, 20.746], [-7.132, 0.886, 20.776], [-9.379, 1.902, 20.822], [-3.357, 1.92, 20.788], [-8.774, 4.74, 20.752], [-2.774, 4.752, 20.755], [-11.804, 1.878, 22.477], [-5.761, 1.888, 22.468], [-7.916, 2.91, 22.371], [-2.012, 2.932, 22.448], [-0.383, 4.721, 22.495], [-6.325, 4.715, 22.382], [-10.183, 5.722, 22.376], [-4.14, 5.726, 22.419]]}}, {"contact_face": "(001)", "contact_strains_percent": [2.5, 2.1], "area_angstrom2": 113.3, "formula": "Be70Ir48Si45Te71", "electron_barrier_eV": 2.28, "hole_barrier_eV": 0.13, "interface_energy_J_per_m2": 1.64, "rough_electron_barriers_at_the_semiconductors_upper_and_lower_faces_from_the_field_in_its_middle_eV": [2.49, 2.07], "k_mesh": [6, 2, 1], "largest_force_eV_per_angstrom": 0.041, "relaxation_settled": true, "thickest_mixed_layer_angstrom": 1.3, "contact_atoms": 93, "contact_atoms_over_3.6_angstrom_from_the_semiconductors": 44, "structure_from_the_learned_potential": {"lattice_angstrom": [[0.0, 5.66, 0.0], [-20.012, 0.0, 0.0], [-6.406, 0.432, 41.373]], "species": ["Si", "Si", "Si", "Si", "Si", "Si", "Si", "Si", "Si", "Si", "Si", "Si", "Ir", "Ir", "Ir", "Ir", "Ir", "Ir", "Ir", "Ir", "Be", "Ir", "Ir", "Ir", "Ir", "Be", "Si", "Be", "Si", "Si", "Be", "Te", "Te", "Be", "Be", "Te", "Te", "Te", "Te", "Te", "Te", "Te", "Te", "Be", "Te", "Be", "Be", "Be", "Be", "Be", "Be", "Be", "Be", "Be", "Te", "Te", "Te", "Te", "Te", "Te", "Te", "Te", "Te", "Te", "Be", "Be", "Be", "Be", "Be", "Te", "Te", "Te", "Te", "Te", "Be", "Be", "Be", "Be", "Be", "Te", "Te", "Te", "Te", "Te", "Be", "Be", "Be", "Be", "Be", "Te", "Te", "Te", "Te", "Te", "Be", "Be", "Be", "Be", "Be", "Te", "Te", "Te", "Te", "Te", "Be", "Be", "Be", "Be", "Be", "Te", "Te", "Te", "Te", "Te", "Be", "Be", "Be", "Be", "Be", "Te", "Te", "Te", "Te", "Te", "Be", "Be", "Be", "Be", "Be", "Te", "Te", "Te", "Te", "Te", "Be", "Be", "Be", "Be", "Be", "Be", "Be", "Te", "Te", "Te", "Be", "Be", "Be", "Te", "Te", "Be", "Be", "Be", "Be", "Be", "Te", "Te", "Te", "Te", "Te", "Te", "Te", "Te", "Te", "Te", "Be", "Be", "Be", "Be", "Si", "Si", "Si", "Si", "Si", "Si", "Ir", "Ir", "Ir", "Ir", "Ir", "Ir", "Ir", "Ir", "Ir", "Ir", "Ir", "Ir", "Si", "Si", "Si", "Si", "Si", "Si", "Si", "Si", "Si", "Si", "Si", "Si", "Ir", "Ir", "Ir", "Ir", "Ir", "Ir", "Ir", "Ir", "Ir", "Ir", "Ir", "Ir", "Si", "Si", "Si", "Si", "Si", "Si", "Si", "Si", "Si", "Si", "Si", "Si", "Ir", "Ir", "Ir", "Ir", "Ir", "Ir", "Ir", "Ir", "Ir", "Ir", "Ir", "Ir"], "cartesian_positions_angstrom": [[-10.218, 5.445, -16.896], [-13.606, 5.507, -16.832], [-3.531, 5.474, -16.82], [-0.311, 5.473, -16.981], [-6.798, 5.515, -16.78], [-16.962, 5.507, -16.918], [-5.115, 3.426, -16.136], [-18.683, 3.454, -16.27], [-1.92, 3.412, -16.2], [-15.278, 3.509, -15.878], [-8.504, 3.507, -15.808], [-11.91, 3.098, -15.808], [-6.943, 1.536, -15.091], [-3.366, 1.589, -15.116], [-16.854, 1.539, -15.192], [-0.418, 1.58, -15.258], [-9.929, 1.796, -14.749], [-13.895, 1.791, -14.778], [-13.397, 4.63, -14.668], [-10.433, 4.637, -14.688], [-5.102, 0.344, -14.508], [-3.498, 4.349, -14.67], [-0.267, 4.347, -14.782], [-6.573, 4.326, -14.549], [-17.226, 4.326, -14.668], [-18.692, 0.343, -14.681], [-11.914, 0.878, -14.158], [-1.849, 0.349, -14.015], [-8.454, 0.115, -13.986], [-15.388, 0.125, -14.018], [-1.847, 2.718, -13.851], [-5.072, 2.534, -13.241], [-18.706, 2.513, -13.38], [-9.895, 2.83, -12.698], [-13.987, 2.833, -12.717], [-1.766, 4.43, -12.249], [-11.942, 4.288, -12.14], [-7.918, 4.294, -11.983], [-15.981, 4.304, -12.033], [-14.001, 1.48, -10.207], [-9.983, 1.482, -10.193], [-5.995, 1.444, -10.01], [-18.025, 1.444, -10.043], [-11.99, 5.756, -10.079], [-2.021, 1.515, -9.945], [-7.979, 5.748, -9.943], [-16.023, 5.753, -9.968], [-4.0, 0.349, -9.442], [-0.023, 0.346, -9.488], [-13.982, 2.813, -8.1], [-10.027, 2.813, -8.092], [-6.056, 2.813, -8.01], [-17.963, 2.807, -8.029], [-2.003, 2.854, -7.955], [-12.003, 4.279, -8.074], [-8.033, 4.247, -8.014], [-15.98, 4.248, -8.031], [-4.028, 4.2, -7.946], [-19.991, 4.208, -7.965], [-14.008, 1.415, -6.004], [-10.006, 1.415, -6.004], [-6.004, 1.415, -6.004], [-2.001, 1.415, -6.004], [-18.011, 1.415, -6.004], [-12.007, 0.0, -6.004], [-8.005, 0.0, -6.004], [-4.002, 0.0, -6.004], [0.0, 0.0, -6.004], [-16.009, 0.0, -6.004], [-12.007, 4.245, -4.002], [-8.005, 4.245, -4.002], [-4.002, 4.245, -4.002], [-20.012, 4.245, -4.002], [-16.009, 4.245, -4.002], [-10.006, 2.83, -4.002], [-6.004, 2.83, -4.002], [-2.001, 2.83, -4.002], [-18.011, 2.83, -4.002], [-14.008, 2.83, -4.002], [-10.006, 1.415, -2.001], [-6.004, 1.415, -2.001], [-2.001, 1.415, -2.001], [-18.011, 1.415, -2.001], [-14.008, 1.415, -2.001], [-8.005, 0.0, -2.001], [-4.002, 0.0, -2.001], [0.0, 0.0, -2.001], [-16.009, 0.0, -2.001], [-12.007, 0.0, -2.001], [-8.005, 4.245, 0.0], [-4.002, 4.245, 0.0], [-20.012, 4.245, 0.0], [-16.009, 4.245, 0.0], [-12.007, 4.245, 0.0], [-6.004, 2.83, 0.0], [-2.001, 2.83, 0.0], [-18.011, 2.83, 0.0], [-14.008, 2.83, 0.0], [-10.006, 2.83, 0.0], [-6.004, 1.415, 2.001], [-2.001, 1.415, 2.001], [-18.011, 1.415, 2.001], [-14.008, 1.415, 2.001], [-10.006, 1.415, 2.001], [-4.002, 0.0, 2.001], [0.0, 0.0, 2.001], [-16.009, 0.0, 2.001], [-12.007, 0.0, 2.001], [-8.005, 0.0, 2.001], [-4.002, 4.245, 4.002], [-20.012, 4.245, 4.002], [-16.009, 4.245, 4.002], [-12.007, 4.245, 4.002], [-8.005, 4.245, 4.002], [-2.001, 2.83, 4.002], [-18.011, 2.83, 4.002], [-14.008, 2.83, 4.002], [-10.006, 2.83, 4.002], [-6.004, 2.83, 4.002], [-2.001, 1.415, 6.004], [-18.011, 1.415, 6.004], [-14.008, 1.415, 6.004], [-10.006, 1.415, 6.004], [-6.004, 1.415, 6.004], [0.0, 0.0, 6.004], [-16.009, 0.0, 6.004], [-12.007, 0.0, 6.004], [-8.005, 0.0, 6.004], [-4.002, 0.0, 6.004], [-8.001, 4.256, 7.994], [-12.013, 4.255, 7.993], [-16.014, 4.256, 8.015], [-4.001, 4.255, 8.016], [-0.001, 4.256, 8.026], [-10.008, 2.846, 8.003], [-14.011, 2.838, 8.008], [-2.006, 2.836, 8.0], [-6.007, 2.837, 8.011], [-18.011, 2.835, 7.999], [-8.016, 5.663, 10.028], [-12.006, 5.664, 10.024], [-10.01, 1.436, 9.979], [-14.013, 1.433, 10.0], [-6.008, 1.434, 10.007], [-15.981, 5.645, 10.072], [-4.04, 5.646, 10.073], [-20.016, 5.656, 10.084], [-2.011, 1.407, 10.01], [-18.007, 1.406, 10.009], [-2.013, 3.218, 11.559], [-18.01, 3.218, 11.555], [-10.014, 2.998, 11.872], [-13.974, 2.986, 11.895], [-6.053, 2.984, 11.907], [-8.021, 4.369, 12.057], [-12.005, 4.366, 12.051], [-16.016, 4.339, 12.146], [-4.006, 4.342, 12.144], [-0.003, 4.334, 12.177], [-10.021, 1.684, 13.993], [-6.198, 1.64, 14.021], [-13.817, 1.608, 13.996], [-2.156, 1.104, 15.0], [-17.802, 1.132, 15.062], [-11.87, 0.862, 15.346], [-8.163, 0.907, 15.336], [-4.536, 0.92, 15.649], [-15.427, 0.882, 15.684], [-6.656, 3.125, 16.115], [-13.358, 3.085, 16.06], [-10.042, 3.123, 16.181], [-3.394, 2.942, 16.586], [-16.518, 2.955, 16.605], [0.071, 3.732, 16.614], [-8.29, 4.774, 16.857], [-11.811, 4.755, 16.876], [-1.971, 4.83, 16.898], [-17.921, 4.862, 16.975], [-14.878, 4.771, 17.073], [-5.035, 4.798, 17.058], [-11.753, 1.944, 17.502], [-8.31, 1.958, 17.472], [-18.463, 2.088, 17.613], [-1.429, 2.054, 17.544], [-5.2, 1.996, 17.682], [-14.734, 1.965, 17.718], [-19.949, 0.226, 18.249], [-10.036, 0.202, 18.182], [-6.75, 0.18, 18.357], [-13.24, 0.176, 18.482], [-3.396, 0.326, 18.408], [-16.474, 0.302, 18.491], [-1.645, 3.825, 19.169], [-18.239, 3.839, 19.282], [-8.392, 3.738, 19.107], [-11.675, 3.715, 19.15], [-5.017, 3.816, 19.339], [-14.906, 3.77, 19.346], [-6.766, 1.961, 20.073], [-10.038, 1.958, 19.967], [-13.275, 1.945, 20.205], [-16.614, 1.993, 20.15], [-19.965, 1.98, 20.1], [-3.241, 2.014, 20.076], [-6.821, 4.793, 20.526], [-10.029, 4.806, 20.463], [-13.206, 4.779, 20.639], [-16.564, 4.816, 20.695], [-20.003, 4.819, 20.509], [-3.251, 4.836, 20.586], [-8.413, 0.995, 21.408], [-11.591, 0.986, 21.49], [-14.957, 1.021, 21.595], [-18.321, 0.951, 21.47], [-1.601, 1.024, 21.514], [-4.996, 1.066, 21.35], [-6.711, 3.022, 22.247], [-10.007, 3.045, 22.178], [-13.274, 2.997, 22.417], [-16.635, 3.062, 22.404], [-19.967, 3.062, 22.276], [-3.275, 3.057, 22.326], [-8.423, 4.858, 23.025], [-11.581, 4.855, 23.087], [-14.834, 4.883, 23.273], [-18.37, 4.874, 23.17], [-1.648, 4.891, 23.189], [-5.021, 4.914, 22.977], [-8.401, 2.021, 23.65], [-11.524, 2.017, 23.782], [-15.009, 2.07, 23.825], [-18.345, 2.022, 23.744], [-1.579, 2.08, 23.758], [-5.024, 2.057, 23.653]]}, "structure_relaxed_in_r2scan": {"lattice_angstrom": [[0.0, 5.66, 0.0], [-20.012, 0.0, 0.0], [-6.43, 0.461, 41.291]], "species": ["Si", "Si", "Si", "Si", "Si", "Si", "Si", "Si", "Si", "Si", "Si", "Si", "Ir", "Ir", "Ir", "Ir", "Ir", "Ir", "Ir", "Ir", "Be", "Ir", "Ir", "Ir", "Ir", "Be", "Si", "Be", "Si", "Si", "Be", "Te", "Te", "Be", "Be", "Te", "Te", "Te", "Te", "Te", "Te", "Te", "Te", "Be", "Te", "Be", "Be", "Be", "Be", "Be", "Be", "Be", "Be", "Be", "Te", "Te", "Te", "Te", "Te", "Te", "Te", "Te", "Te", "Te", "Be", "Be", "Be", "Be", "Be", "Te", "Te", "Te", "Te", "Te", "Be", "Be", "Be", "Be", "Be", "Te", "Te", "Te", "Te", "Te", "Be", "Be", "Be", "Be", "Be", "Te", "Te", "Te", "Te", "Te", "Be", "Be", "Be", "Be", "Be", "Te", "Te", "Te", "Te", "Te", "Be", "Be", "Be", "Be", "Be", "Te", "Te", "Te", "Te", "Te", "Be", "Be", "Be", "Be", "Be", "Te", "Te", "Te", "Te", "Te", "Be", "Be", "Be", "Be", "Be", "Te", "Te", "Te", "Te", "Te", "Be", "Be", "Be", "Be", "Be", "Be", "Be", "Te", "Te", "Te", "Be", "Be", "Be", "Te", "Te", "Be", "Be", "Be", "Be", "Be", "Te", "Te", "Te", "Te", "Te", "Te", "Te", "Te", "Te", "Te", "Be", "Be", "Be", "Be", "Si", "Si", "Si", "Si", "Si", "Si", "Ir", "Ir", "Ir", "Ir", "Ir", "Ir", "Ir", "Ir", "Ir", "Ir", "Ir", "Ir", "Si", "Si", "Si", "Si", "Si", "Si", "Si", "Si", "Si", "Si", "Si", "Si", "Ir", "Ir", "Ir", "Ir", "Ir", "Ir", "Ir", "Ir", "Ir", "Ir", "Ir", "Ir", "Si", "Si", "Si", "Si", "Si", "Si", "Si", "Si", "Si", "Si", "Si", "Si", "Ir", "Ir", "Ir", "Ir", "Ir", "Ir", "Ir", "Ir", "Ir", "Ir", "Ir", "Ir"], "cartesian_positions_angstrom": [[-10.258, 5.312, -16.92], [-13.52, 5.426, -16.726], [-3.473, 5.457, -16.763], [-0.329, 5.43, -17.054], [-6.765, 5.506, -16.778], [-16.852, 5.422, -16.952], [-5.004, 3.386, -16.059], [-18.756, 3.41, -16.239], [-1.889, 3.362, -16.216], [-15.225, 3.407, -15.843], [-8.459, 3.434, -15.78], [-11.852, 2.89, -15.669], [-6.957, 1.453, -15.064], [-3.335, 1.644, -15.078], [-16.703, 1.427, -15.225], [-0.424, 1.65, -15.273], [-9.869, 1.731, -14.665], [-13.828, 1.678, -14.762], [-13.334, 4.505, -14.609], [-10.413, 4.55, -14.711], [-5.058, 0.302, -14.658], [-3.313, 4.432, -14.634], [-0.365, 4.473, -14.819], [-6.48, 4.255, -14.497], [-17.255, 4.252, -14.685], [-18.645, 0.325, -15.308], [-11.851, 0.758, -14.069], [-1.797, 0.466, -13.916], [-8.428, -0.004, -13.978], [-15.33, -0.0, -14.002], [-1.787, 2.726, -13.807], [-5.08, 2.396, -13.213], [-18.568, 2.255, -13.495], [-9.889, 2.712, -12.594], [-13.982, 2.728, -12.682], [-1.596, 4.452, -12.247], [-11.926, 4.229, -12.114], [-7.907, 4.238, -11.948], [-16.016, 4.249, -12.025], [-14.011, 1.46, -10.199], [-9.99, 1.459, -10.169], [-6.018, 1.434, -9.979], [-18.034, 1.445, -10.024], [-12.003, 5.738, -10.061], [-2.038, 1.523, -9.945], [-7.988, 5.718, -9.935], [-16.042, 5.735, -9.969], [-4.009, 0.346, -9.437], [-0.036, 0.339, -9.491], [-13.994, 2.813, -8.087], [-10.028, 2.812, -8.072], [-6.06, 2.82, -7.99], [-17.972, 2.812, -8.013], [-2.01, 2.852, -7.946], [-12.01, 4.264, -8.071], [-8.042, 4.239, -8.004], [-15.986, 4.244, -8.03], [-4.029, 4.198, -7.951], [-20.003, 4.206, -7.966], [-14.008, 1.415, -6.004], [-10.006, 1.415, -6.004], [-6.004, 1.415, -6.004], [-2.001, 1.415, -6.004], [-18.011, 1.415, -6.004], [-12.007, 0.0, -6.004], [-8.005, 0.0, -6.004], [-4.002, 0.0, -6.004], [0.0, 0.0, -6.004], [-16.009, 0.0, -6.004], [-12.007, 4.245, -4.002], [-8.005, 4.245, -4.002], [-4.002, 4.245, -4.002], [-20.012, 4.245, -4.002], [-16.009, 4.245, -4.002], [-10.006, 2.83, -4.002], [-6.004, 2.83, -4.002], [-2.001, 2.83, -4.002], [-18.011, 2.83, -4.002], [-14.008, 2.83, -4.002], [-10.006, 1.415, -2.001], [-6.004, 1.415, -2.001], [-2.001, 1.415, -2.001], [-18.011, 1.415, -2.001], [-14.008, 1.415, -2.001], [-8.005, 0.0, -2.001], [-4.002, 0.0, -2.001], [0.0, 0.0, -2.001], [-16.009, 0.0, -2.001], [-12.007, 0.0, -2.001], [-8.005, 4.245, 0.0], [-4.002, 4.245, 0.0], [-20.012, 4.245, 0.0], [-16.009, 4.245, 0.0], [-12.007, 4.245, 0.0], [-6.004, 2.83, 0.0], [-2.001, 2.83, 0.0], [-18.011, 2.83, 0.0], [-14.008, 2.83, 0.0], [-10.006, 2.83, 0.0], [-6.004, 1.415, 2.001], [-2.001, 1.415, 2.001], [-18.011, 1.415, 2.001], [-14.008, 1.415, 2.001], [-10.006, 1.415, 2.001], [-4.002, 0.0, 2.001], [0.0, 0.0, 2.001], [-16.009, 0.0, 2.001], [-12.007, 0.0, 2.001], [-8.005, 0.0, 2.001], [-4.002, 4.245, 4.002], [-20.012, 4.245, 4.002], [-16.009, 4.245, 4.002], [-12.007, 4.245, 4.002], [-8.005, 4.245, 4.002], [-2.001, 2.83, 4.002], [-18.011, 2.83, 4.002], [-14.008, 2.83, 4.002], [-10.006, 2.83, 4.002], [-6.004, 2.83, 4.002], [-2.001, 1.415, 6.004], [-18.011, 1.415, 6.004], [-14.008, 1.415, 6.004], [-10.006, 1.415, 6.004], [-6.004, 1.415, 6.004], [0.0, 0.0, 6.004], [-16.009, 0.0, 6.004], [-12.007, 0.0, 6.004], [-8.005, 0.0, 6.004], [-4.002, 0.0, 6.004], [-8.003, 4.257, 7.996], [-12.012, 4.257, 7.994], [-16.013, 4.257, 8.017], [-4.001, 4.258, 8.018], [-0.001, 4.256, 8.028], [-10.008, 2.849, 7.993], [-14.01, 2.84, 8.001], [-2.005, 2.836, 7.998], [-6.005, 2.839, 8.002], [-18.009, 2.836, 7.997], [-8.019, 5.666, 10.015], [-12.003, 5.667, 10.013], [-10.009, 1.44, 9.976], [-14.008, 1.431, 9.996], [-6.012, 1.432, 10.0], [-15.98, 5.648, 10.061], [-4.036, 5.65, 10.061], [-20.013, 5.653, 10.075], [-2.008, 1.401, 10.012], [-18.007, 1.4, 10.01], [-2.004, 3.204, 11.56], [-18.01, 3.202, 11.56], [-10.02, 2.998, 11.855], [-13.989, 2.997, 11.865], [-6.033, 3.001, 11.87], [-8.023, 4.362, 12.052], [-12.004, 4.362, 12.042], [-16.015, 4.335, 12.138], [-4.002, 4.335, 12.138], [-0.0, 4.324, 12.176], [-10.028, 1.596, 13.951], [-6.217, 1.587, 13.973], [-13.8, 1.55, 13.953], [-2.161, 1.026, 14.978], [-17.785, 1.066, 15.04], [-11.869, 0.861, 15.359], [-8.172, 0.948, 15.332], [-4.57, 1.002, 15.611], [-15.385, 0.947, 15.657], [-6.681, 3.072, 16.096], [-13.344, 3.051, 16.006], [-10.078, 3.03, 16.151], [-3.407, 2.948, 16.648], [-16.49, 2.97, 16.688], [0.077, 3.669, 16.527], [-8.3, 4.742, 16.817], [-11.823, 4.712, 16.841], [-1.934, 4.804, 16.874], [-17.967, 4.868, 16.985], [-14.835, 4.761, 17.04], [-5.064, 4.808, 17.024], [-11.76, 1.901, 17.518], [-8.335, 1.921, 17.472], [-18.463, 2.077, 17.547], [-1.426, 2.008, 17.477], [-5.229, 1.97, 17.641], [-14.682, 1.92, 17.701], [-19.938, 0.186, 18.255], [-10.059, 0.14, 18.161], [-6.776, 0.157, 18.335], [-13.212, 0.157, 18.499], [-3.422, 0.259, 18.405], [-16.424, 0.257, 18.464], [-1.647, 3.775, 19.116], [-18.232, 3.836, 19.277], [-8.397, 3.726, 19.082], [-11.714, 3.731, 19.136], [-5.012, 3.779, 19.325], [-14.882, 3.719, 19.301], [-6.724, 1.95, 20.029], [-10.09, 1.973, 19.924], [-13.274, 1.95, 20.212], [-16.636, 2.0, 20.064], [-19.957, 1.985, 20.023], [-3.191, 1.983, 20.036], [-6.818, 4.788, 20.498], [-10.042, 4.82, 20.416], [-13.268, 4.786, 20.65], [-16.466, 4.828, 20.689], [-20.048, 4.816, 20.453], [-3.21, 4.805, 20.577], [-8.413, 0.986, 21.323], [-11.608, 0.95, 21.479], [-14.979, 1.012, 21.582], [-18.313, 0.907, 21.374], [-1.564, 0.972, 21.478], [-4.966, 1.007, 21.316], [-6.704, 3.004, 22.175], [-10.01, 3.029, 22.07], [-13.294, 2.953, 22.452], [-16.682, 3.076, 22.355], [-19.962, 3.042, 22.169], [-3.226, 3.008, 22.329], [-8.506, 4.82, 22.928], [-11.511, 4.807, 23.058], [-14.799, 4.847, 23.243], [-18.461, 4.841, 22.992], [-1.528, 4.815, 23.124], [-4.991, 4.841, 22.908], [-8.416, 1.993, 23.562], [-11.426, 1.981, 23.764], [-15.149, 2.021, 23.804], [-18.384, 1.976, 23.711], [-1.431, 1.996, 23.721], [-5.038, 1.982, 23.649]]}}, {"contact_face": "(001)", "contact_strains_percent": [4.2, 0.4], "area_angstrom2": 113.3, "formula": "Be68Ir60Si48Te65", "electron_barrier_eV": 1.54, "hole_barrier_eV": 0.86, "interface_energy_J_per_m2": 1.5, "rough_electron_barriers_at_the_semiconductors_upper_and_lower_faces_from_the_field_in_its_middle_eV": [1.68, 1.41], "k_mesh": [4, 2, 1], "largest_force_eV_per_angstrom": 0.089, "relaxation_settled": true, "thickest_mixed_layer_angstrom": 0.6, "contact_atoms": 108, "contact_atoms_over_3.6_angstrom_from_the_semiconductors": 56, "structure_from_the_learned_potential": {"lattice_angstrom": [[-8.005, 5.66, 0.0], [-4.002, -11.32, 0.0], [-0.357, -0.44, 39.945]], "species": ["Ir", "Ir", "Ir", "Ir", "Ir", "Ir", "Si", "Si", "Si", "Si", "Si", "Si", "Si", "Si", "Si", "Si", "Si", "Si", "Ir", "Ir", "Ir", "Ir", "Ir", "Ir", "Be", "Ir", "Ir", "Ir", "Ir", "Ir", "Ir", "Be", "Be", "Be", "Be", "Be", "Be", "Te", "Te", "Te", "Te", "Te", "Te", "Te", "Te", "Te", "Te", "Be", "Be", "Be", "Be", "Be", "Be", "Be", "Be", "Be", "Be", "Te", "Te", "Te", "Te", "Te", "Te", "Te", "Te", "Te", "Te", "Be", "Be", "Be", "Be", "Be", "Te", "Te", "Te", "Te", "Te", "Be", "Be", "Be", "Be", "Be", "Te", "Te", "Te", "Te", "Te", "Be", "Be", "Be", "Be", "Be", "Te", "Te", "Te", "Te", "Te", "Be", "Be", "Be", "Be", "Be", "Te", "Te", "Te", "Te", "Te", "Be", "Be", "Be", "Be", "Be", "Te", "Te", "Te", "Te", "Te", "Be", "Be", "Be", "Be", "Be", "Te", "Te", "Te", "Te", "Te", "Be", "Be", "Be", "Be", "Be", "Te", "Te", "Te", "Te", "Te", "Be", "Be", "Be", "Be", "Be", "Be", "Be", "Be", "Be", "Be", "Te", "Te", "Te", "Te", "Te", "Te", "Te", "Te", "Te", "Te", "Be", "Be", "Be", "Be", "Be", "Ir", "Ir", "Ir", "Ir", "Ir", "Ir", "Be", "Ir", "Ir", "Ir", "Ir", "Ir", "Ir", "Si", "Si", "Si", "Si", "Si", "Si", "Si", "Si", "Si", "Si", "Si", "Si", "Ir", "Ir", "Ir", "Ir", "Ir", "Ir", "Ir", "Ir", "Ir", "Ir", "Ir", "Ir", "Si", "Si", "Si", "Si", "Si", "Si", "Si", "Si", "Si", "Si", "Si", "Si", "Ir", "Ir", "Ir", "Ir", "Ir", "Ir", "Ir", "Ir", "Ir", "Ir", "Ir", "Ir", "Si", "Si", "Si", "Si", "Si", "Si", "Si", "Si", "Si", "Si", "Si", "Si", "Ir", "Ir", "Ir", "Ir", "Ir", "Ir"], "cartesian_positions_angstrom": [[-2.317, -4.496, -16.728], [-5.137, -2.537, -16.634], [-11.03, -5.428, -16.588], [-5.498, -9.224, -16.582], [-8.54, -7.234, -16.406], [-7.616, -0.696, -16.466], [-3.882, 1.645, -15.845], [-6.882, 3.409, -15.968], [-9.98, -1.224, -15.75], [-7.388, -3.016, -15.71], [-1.372, -0.233, -15.693], [-4.854, -5.077, -15.812], [-7.439, -5.658, -15.079], [-3.964, -1.175, -15.083], [-1.516, -2.96, -15.103], [-9.978, -3.923, -15.044], [-6.609, 0.83, -14.834], [-4.534, -7.674, -14.819], [-3.782, -3.575, -14.233], [-6.787, -8.408, -14.161], [-9.228, 0.471, -14.14], [-4.322, -10.102, -14.01], [-6.096, -1.762, -13.933], [-9.85, -6.115, -13.872], [-5.163, 2.94, -14.101], [-7.552, 2.825, -13.72], [-7.998, -3.906, -13.626], [-4.439, 0.669, -13.646], [-10.453, -2.164, -13.556], [-2.098, -1.183, -13.556], [-5.684, -5.783, -13.571], [-3.316, -5.578, -13.261], [-2.272, 1.282, -12.709], [-5.686, -3.656, -12.672], [-1.86, -3.493, -12.683], [-10.198, -4.192, -12.569], [-6.131, 1.605, -12.498], [-8.193, -1.214, -12.408], [-7.81, -6.79, -12.284], [-7.876, 4.906, -12.172], [-4.208, -1.343, -11.914], [-4.228, -7.086, -11.606], [-1.939, -4.126, -10.124], [-2.077, 1.35, -10.071], [-5.975, -4.156, -10.039], [-9.96, -4.261, -10.015], [-6.049, 1.382, -10.037], [-8.066, 0.012, -9.987], [-3.918, -5.487, -9.846], [-8.002, 5.774, -9.802], [-7.926, -5.567, -9.821], [-4.063, 0.027, -9.766], [-5.986, -8.505, -8.034], [-1.983, -2.837, -8.025], [-6.024, 2.838, -8.007], [-10.004, -2.804, -7.996], [-6.027, -2.826, -7.998], [-8.02, -1.411, -8.025], [-7.991, -7.119, -8.004], [-8.004, 4.23, -7.979], [-3.99, -7.064, -7.968], [-4.011, -1.471, -7.929], [-6.004, -4.245, -6.004], [-6.004, 1.415, -6.004], [-2.001, -4.245, -6.004], [-6.004, -9.905, -6.004], [-10.006, -4.245, -6.004], [-4.002, 0.0, -6.004], [-8.005, -5.66, -6.004], [0.0, 0.0, -6.004], [-4.002, -5.66, -6.004], [-8.005, 0.0, -6.004], [-4.002, -1.415, -4.002], [-8.005, -7.075, -4.002], [-8.005, 4.245, -4.002], [-4.002, -7.075, -4.002], [-8.005, -1.415, -4.002], [-6.004, -8.49, -4.002], [-6.004, -2.83, -4.002], [-10.006, -2.83, -4.002], [-2.001, -2.83, -4.002], [-6.004, 2.83, -4.002], [-6.004, -9.905, -2.001], [-6.004, -4.245, -2.001], [-10.006, -4.245, -2.001], [-2.001, -4.245, -2.001], [-6.004, 1.415, -2.001], [-4.002, -5.66, -2.001], [-4.002, 0.0, -2.001], [-8.005, 0.0, -2.001], [-4.002, -11.32, -2.001], [-8.005, -5.66, -2.001], [-4.002, -7.075, 0.0], [-4.002, -1.415, 0.0], [-8.005, -1.415, 0.0], [-8.005, 4.245, 0.0], [-8.005, -7.075, 0.0], [-2.001, -2.83, 0.0], [-6.004, -8.49, 0.0], [-6.004, 2.83, 0.0], [-10.006, -2.83, 0.0], [-6.004, -2.83, 0.0], [-2.001, -4.245, 2.001], [-6.004, -9.905, 2.001], [-6.004, 1.415, 2.001], [-10.006, -4.245, 2.001], [-6.004, -4.245, 2.001], [-4.002, -11.32, 2.001], [-4.002, -5.66, 2.001], [-8.005, -5.66, 2.001], [-8.005, 0.0, 2.001], [-4.002, 0.0, 2.001], [-8.005, 4.245, 4.002], [-4.002, -7.075, 4.002], [-8.005, -7.075, 4.002], [-8.005, -1.415, 4.002], [-4.002, -1.415, 4.002], [-10.006, -2.83, 4.002], [-2.001, -2.83, 4.002], [-6.004, -2.83, 4.002], [-6.004, 2.83, 4.002], [-6.004, -8.49, 4.002], [-10.006, -4.245, 6.004], [-2.001, -4.245, 6.004], [-6.004, -4.245, 6.004], [-6.004, 1.415, 6.004], [-6.004, -9.905, 6.004], [-8.005, 0.0, 6.004], [-4.002, -11.32, 6.004], [-4.002, 0.0, 6.004], [-8.005, -5.66, 6.004], [-4.002, -5.66, 6.004], [-8.034, 4.214, 7.951], [-7.996, -1.408, 7.962], [-7.998, -7.106, 7.975], [-4.001, -7.134, 7.987], [-4.008, -1.388, 8.036], [-2.034, -2.816, 7.992], [-5.994, -2.792, 7.996], [-6.0, 2.845, 8.018], [-9.998, -2.846, 8.033], [-6.024, -8.562, 8.066], [-0.14, 0.113, 9.755], [-3.938, -5.584, 9.791], [-8.016, -5.551, 9.787], [-7.928, 0.176, 9.83], [-3.99, 0.096, 9.969], [-5.964, -4.27, 10.0], [-1.991, -4.165, 10.026], [-10.098, -4.32, 10.068], [-5.946, 1.533, 10.097], [-2.043, 1.512, 10.192], [-8.271, -1.432, 11.574], [-8.261, 4.244, 11.931], [-7.894, -6.383, 12.17], [-3.836, -6.838, 12.251], [-4.208, -1.205, 12.397], [-6.213, -4.207, 12.546], [-1.744, -3.658, 12.63], [-5.917, 2.152, 12.616], [-10.319, -4.388, 12.704], [-7.36, 0.081, 13.212], [-9.742, -0.13, 13.526], [-6.125, 4.458, 13.512], [-6.487, -2.17, 13.507], [-4.496, -10.706, 13.669], [-4.028, -3.912, 13.593], [-7.57, -8.586, 13.609], [-5.213, -8.472, 13.962], [-5.844, -6.164, 13.865], [-2.132, -1.758, 13.93], [-8.368, -4.443, 14.01], [-7.82, 2.118, 14.097], [-10.892, -2.786, 14.147], [-5.269, 0.472, 14.089], [-2.654, 0.81, 14.712], [-8.6, -2.017, 14.765], [-5.983, -3.901, 15.002], [-5.44, 2.722, 15.027], [-7.948, 4.53, 15.081], [-3.464, -5.652, 15.062], [-8.875, 0.627, 15.727], [-3.368, -2.985, 15.692], [-9.359, -5.898, 15.679], [-6.88, -7.766, 15.707], [-6.031, -1.205, 15.703], [-4.049, -9.754, 15.878], [-3.66, -0.645, 16.405], [-4.539, -7.203, 16.434], [-9.605, -3.506, 16.55], [-6.986, -5.418, 16.542], [-1.051, -2.551, 16.621], [-6.414, 1.241, 16.633], [-7.984, -1.144, 17.013], [-8.752, -7.717, 17.2], [-5.321, -3.033, 17.19], [-6.138, -9.546, 17.141], [-2.822, -4.831, 17.227], [-11.218, -5.931, 17.211], [-7.745, -3.626, 18.003], [-4.441, 1.109, 17.974], [-5.126, -5.481, 18.064], [-1.801, -0.731, 17.982], [-10.5, -1.718, 17.893], [-7.141, 2.97, 18.08], [-10.274, -4.308, 18.784], [-7.009, 0.333, 18.799], [-7.637, -6.274, 18.833], [-4.319, -1.492, 18.738], [-5.052, -8.142, 18.76], [-1.644, -3.401, 18.879], [-6.066, 4.444, 19.748], [-6.796, -2.091, 19.652], [-3.443, 2.6, 19.775], [-4.126, -3.986, 19.714], [-0.722, 0.706, 19.631], [-9.357, -0.294, 19.628], [-8.392, -4.507, 20.183], [-5.067, 0.238, 20.176], [-5.72, -6.402, 20.264], [-2.478, -1.607, 20.185], [-3.14, -8.207, 20.156], [-7.715, 2.079, 20.31], [-8.656, -2.004, 21.112], [-5.328, 2.693, 21.181], [-6.033, -3.857, 21.084], [-2.582, 0.862, 21.121], [-3.303, -5.784, 21.036], [-8.023, 4.604, 21.074], [-9.487, -5.946, 21.885], [-6.123, -1.203, 21.857], [-6.807, -7.854, 22.04], [-3.528, -3.156, 21.893], [-4.043, -9.725, 21.835], [-8.749, 0.587, 21.906], [-9.674, -3.502, 22.675], [-6.232, 1.128, 22.769], [-7.199, -5.304, 22.693], [-3.68, -0.672, 22.716], [-4.27, -7.286, 22.85], [-1.226, -2.424, 22.7]]}, "structure_relaxed_in_r2scan": {"lattice_angstrom": [[-8.005, 5.66, 0.0], [-4.002, -11.32, 0.0], [-0.352, -0.379, 39.843]], "species": ["Ir", "Ir", "Ir", "Ir", "Ir", "Ir", "Si", "Si", "Si", "Si", "Si", "Si", "Si", "Si", "Si", "Si", "Si", "Si", "Ir", "Ir", "Ir", "Ir", "Ir", "Ir", "Be", "Ir", "Ir", "Ir", "Ir", "Ir", "Ir", "Be", "Be", "Be", "Be", "Be", "Be", "Te", "Te", "Te", "Te", "Te", "Te", "Te", "Te", "Te", "Te", "Be", "Be", "Be", "Be", "Be", "Be", "Be", "Be", "Be", "Be", "Te", "Te", "Te", "Te", "Te", "Te", "Te", "Te", "Te", "Te", "Be", "Be", "Be", "Be", "Be", "Te", "Te", "Te", "Te", "Te", "Be", "Be", "Be", "Be", "Be", "Te", "Te", "Te", "Te", "Te", "Be", "Be", "Be", "Be", "Be", "Te", "Te", "Te", "Te", "Te", "Be", "Be", "Be", "Be", "Be", "Te", "Te", "Te", "Te", "Te", "Be", "Be", "Be", "Be", "Be", "Te", "Te", "Te", "Te", "Te", "Be", "Be", "Be", "Be", "Be", "Te", "Te", "Te", "Te", "Te", "Be", "Be", "Be", "Be", "Be", "Te", "Te", "Te", "Te", "Te", "Be", "Be", "Be", "Be", "Be", "Be", "Be", "Be", "Be", "Be", "Te", "Te", "Te", "Te", "Te", "Te", "Te", "Te", "Te", "Te", "Be", "Be", "Be", "Be", "Be", "Ir", "Ir", "Ir", "Ir", "Ir", "Ir", "Be", "Ir", "Ir", "Ir", "Ir", "Ir", "Ir", "Si", "Si", "Si", "Si", "Si", "Si", "Si", "Si", "Si", "Si", "Si", "Si", "Ir", "Ir", "Ir", "Ir", "Ir", "Ir", "Ir", "Ir", "Ir", "Ir", "Ir", "Ir", "Si", "Si", "Si", "Si", "Si", "Si", "Si", "Si", "Si", "Si", "Si", "Si", "Ir", "Ir", "Ir", "Ir", "Ir", "Ir", "Ir", "Ir", "Ir", "Ir", "Ir", "Ir", "Si", "Si", "Si", "Si", "Si", "Si", "Si", "Si", "Si", "Si", "Si", "Si", "Ir", "Ir", "Ir", "Ir", "Ir", "Ir"], "cartesian_positions_angstrom": [[-2.336, -4.538, -16.725], [-5.186, -2.632, -16.578], [-11.078, -5.467, -16.568], [-5.481, -9.315, -16.564], [-8.585, -7.343, -16.36], [-7.543, -0.818, -16.452], [-3.862, 1.603, -15.803], [-6.881, 3.319, -15.924], [-9.959, -1.254, -15.714], [-7.386, -3.104, -15.634], [-1.374, -0.311, -15.645], [-4.861, -5.146, -15.806], [-7.475, -5.766, -15.008], [-3.978, -1.245, -15.047], [-1.49, -3.049, -15.08], [-10.011, -3.947, -14.981], [-6.636, 0.766, -14.793], [-4.5, -7.724, -14.828], [-3.794, -3.643, -14.201], [-6.741, -8.461, -14.141], [-9.188, 0.445, -14.141], [-4.312, -10.141, -14.013], [-6.059, -1.821, -13.883], [-9.806, -6.133, -13.835], [-5.144, 2.897, -14.132], [-7.53, 2.809, -13.675], [-7.983, -3.944, -13.557], [-4.378, 0.645, -13.613], [-10.433, -2.173, -13.501], [-2.118, -1.34, -13.546], [-5.665, -5.838, -13.562], [-3.296, -5.609, -13.242], [-2.258, 1.247, -12.663], [-5.629, -3.737, -12.642], [-1.94, -3.609, -12.673], [-10.257, -4.225, -12.545], [-6.072, 1.577, -12.548], [-8.173, -1.242, -12.351], [-7.784, -6.83, -12.229], [-7.919, 4.932, -12.164], [-4.2, -1.336, -11.833], [-4.211, -7.103, -11.566], [-1.952, -4.161, -10.112], [-2.071, 1.356, -10.043], [-5.968, -4.18, -10.013], [-9.958, -4.28, -9.998], [-6.071, 1.429, -10.055], [-8.056, 0.0, -10.007], [-3.931, -5.512, -9.833], [-8.0, 5.767, -9.8], [-7.922, -5.589, -9.859], [-4.094, 0.069, -9.798], [-5.99, -8.5, -8.027], [-1.995, -2.834, -8.033], [-6.029, 2.85, -8.008], [-9.995, -2.806, -7.997], [-6.018, -2.824, -7.998], [-8.01, -1.408, -8.023], [-7.994, -7.114, -8.004], [-8.015, 4.23, -7.971], [-3.989, -7.074, -7.953], [-4.019, -1.446, -7.943], [-6.004, -4.245, -6.004], [-6.004, 1.415, -6.004], [-2.001, -4.245, -6.004], [-6.004, -9.905, -6.004], [-10.006, -4.245, -6.004], [-4.002, 0.0, -6.004], [-8.005, -5.66, -6.004], [0.0, 0.0, -6.004], [-4.002, -5.66, -6.004], [-8.005, 0.0, -6.004], [-4.002, -1.415, -4.002], [-8.005, -7.075, -4.002], [-8.005, 4.245, -4.002], [-4.002, -7.075, -4.002], [-8.005, -1.415, -4.002], [-6.004, -8.49, -4.002], [-6.004, -2.83, -4.002], [-10.006, -2.83, -4.002], [-2.001, -2.83, -4.002], [-6.004, 2.83, -4.002], [-6.004, -9.905, -2.001], [-6.004, -4.245, -2.001], [-10.006, -4.245, -2.001], [-2.001, -4.245, -2.001], [-6.004, 1.415, -2.001], [-4.002, -5.66, -2.001], [-4.002, 0.0, -2.001], [-8.005, 0.0, -2.001], [-4.002, -11.32, -2.001], [-8.005, -5.66, -2.001], [-4.002, -7.075, 0.0], [-4.002, -1.415, 0.0], [-8.005, -1.415, 0.0], [-8.005, 4.245, 0.0], [-8.005, -7.075, 0.0], [-2.001, -2.83, 0.0], [-6.004, -8.49, 0.0], [-6.004, 2.83, 0.0], [-10.006, -2.83, 0.0], [-6.004, -2.83, 0.0], [-2.001, -4.245, 2.001], [-6.004, -9.905, 2.001], [-6.004, 1.415, 2.001], [-10.006, -4.245, 2.001], [-6.004, -4.245, 2.001], [-4.002, -11.32, 2.001], [-4.002, -5.66, 2.001], [-8.005, -5.66, 2.001], [-8.005, 0.0, 2.001], [-4.002, 0.0, 2.001], [-8.005, 4.245, 4.002], [-4.002, -7.075, 4.002], [-8.005, -7.075, 4.002], [-8.005, -1.415, 4.002], [-4.002, -1.415, 4.002], [-10.006, -2.83, 4.002], [-2.001, -2.83, 4.002], [-6.004, -2.83, 4.002], [-6.004, 2.83, 4.002], [-6.004, -8.49, 4.002], [-10.006, -4.245, 6.004], [-2.001, -4.245, 6.004], [-6.004, -4.245, 6.004], [-6.004, 1.415, 6.004], [-6.004, -9.905, 6.004], [-8.005, 0.0, 6.004], [-4.002, -11.32, 6.004], [-4.002, 0.0, 6.004], [-8.005, -5.66, 6.004], [-4.002, -5.66, 6.004], [-8.037, 4.23, 7.962], [-7.997, -1.415, 7.954], [-8.006, -7.099, 7.97], [-4.003, -7.13, 7.99], [-4.004, -1.381, 8.034], [-2.03, -2.811, 7.995], [-5.984, -2.789, 7.998], [-6.007, 2.853, 8.021], [-10.003, -2.846, 8.038], [-6.028, -8.542, 8.052], [-0.149, 0.116, 9.804], [-3.944, -5.602, 9.828], [-8.012, -5.553, 9.795], [-7.947, 0.168, 9.82], [-3.988, 0.102, 9.984], [-5.965, -4.282, 9.989], [-1.999, -4.184, 10.008], [-10.096, -4.318, 10.064], [-5.964, 1.518, 10.083], [-2.053, 1.538, 10.157], [-8.26, -1.419, 11.549], [-8.26, 4.24, 11.888], [-7.919, -6.369, 12.166], [-3.813, -6.842, 12.257], [-4.183, -1.181, 12.321], [-6.27, -4.225, 12.531], [-1.709, -3.706, 12.631], [-5.94, 2.105, 12.601], [-10.314, -4.43, 12.713], [-7.336, 0.074, 13.221], [-9.707, -0.157, 13.565], [-6.138, 4.361, 13.523], [-6.444, -2.151, 13.442], [-4.483, -10.707, 13.683], [-4.017, -3.908, 13.573], [-7.527, -8.58, 13.603], [-5.173, -8.482, 14.052], [-5.811, -6.141, 13.873], [-2.116, -1.78, 13.896], [-8.329, -4.462, 14.016], [-7.83, 2.084, 14.093], [-10.842, -2.809, 14.151], [-5.229, 0.496, 14.068], [-2.652, 0.797, 14.672], [-8.547, -2.04, 14.771], [-6.021, -3.89, 14.956], [-5.39, 2.694, 15.023], [-7.972, 4.494, 15.056], [-3.474, -5.676, 15.048], [-8.876, 0.599, 15.766], [-3.36, -2.978, 15.651], [-9.362, -5.953, 15.629], [-6.866, -7.753, 15.681], [-6.006, -1.2, 15.622], [-4.02, -9.768, 15.868], [-3.638, -0.641, 16.406], [-4.568, -7.217, 16.429], [-9.546, -3.599, 16.507], [-7.028, -5.4, 16.578], [-1.089, -2.579, 16.616], [-6.342, 1.188, 16.627], [-7.916, -1.198, 17.005], [-8.736, -7.729, 17.175], [-5.332, -3.044, 17.101], [-6.143, -9.533, 17.138], [-2.885, -4.83, 17.223], [-11.206, -6.001, 17.168], [-7.729, -3.596, 18.025], [-4.397, 1.14, 17.983], [-5.14, -5.489, 18.06], [-1.747, -0.718, 17.958], [-10.436, -1.718, 17.834], [-7.14, 2.93, 18.044], [-10.277, -4.337, 18.703], [-6.95, 0.322, 18.773], [-7.635, -6.242, 18.866], [-4.308, -1.508, 18.666], [-5.014, -8.172, 18.756], [-1.671, -3.407, 18.88], [-6.065, 4.453, 19.694], [-6.699, -2.076, 19.604], [-3.476, 2.69, 19.732], [-4.189, -3.9, 19.636], [-0.544, 0.665, 19.548], [-9.257, -0.329, 19.562], [-8.441, -4.428, 20.191], [-4.951, 0.239, 20.16], [-5.645, -6.417, 20.254], [-2.486, -1.528, 20.172], [-3.053, -8.208, 20.115], [-7.686, 2.053, 20.28], [-8.627, -2.04, 21.073], [-5.347, 2.682, 21.15], [-6.069, -3.928, 21.066], [-2.536, 0.891, 21.0], [-3.28, -5.76, 20.933], [-8.041, 4.535, 21.029], [-9.516, -5.955, 21.825], [-6.056, -1.21, 21.782], [-6.777, -7.84, 21.978], [-3.54, -3.134, 21.805], [-4.017, -9.697, 21.751], [-8.732, 0.575, 21.867], [-9.663, -3.532, 22.687], [-6.224, 1.085, 22.735], [-7.247, -5.365, 22.652], [-3.669, -0.675, 22.689], [-4.24, -7.292, 22.78], [-1.24, -2.449, 22.643]]}}], "notes_on_the_results": {"notes": ["at hole barriers under 0.00 eV the Fermi level is inside r²SCAN's own valence band, whose holes may hold the barrier up", "in 1 of its 4 cells the two crystals have mixed, so the interface isn't abrupt: the barrier there is that of the mixed layer found, and not of the contact's own crystal and face, and the interface energy includes the heat of that reaction, as far as this thin cell and short search let it go", "the search could add or remove atoms at the chemical potentials given, as if from a reservoir, and the interface energy includes what that gained; had the two crystals been their only source, with pure elements left over, the same cells would give 1.92 J/m², or less if those elements reacted in turn", "the learned potential has this contact's own cell up to 5% from r²SCAN's, so its choice of cells, and the strain energy that the interface energy rests on, are less sure"]}, "run_times": ["structure search with the learned potential PET-MAD, 4 runs (147 to 241 atoms): 562 to 1,677 s each on 16 vCPUs (AMD EPYC).", "r²SCAN relaxation in our DFT code, 2 runs (147 to 206 atoms): 297 to 466 s each on 16 vCPUs (AMD EPYC, Intel Xeon).", "r²SCAN single point in our DFT code (206 atoms): 545 s on 60 vCPUs (Intel Xeon).", "r²SCAN single point in our DFT code (147 atoms): 171 s on 16 vCPUs (AMD EPYC).", "r²SCAN relaxation in our DFT code, 2 runs (234 to 241 atoms): 357 to 841 s each on 60 vCPUs (AMD EPYC, Intel Xeon).", "r²SCAN single point in our DFT code, 2 runs (234 to 241 atoms): 201 to 271 s each on 60 vCPUs (Intel Xeon)."]}